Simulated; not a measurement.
{"formula": "Tl2CeNdS4", "space_group": "P2/m", "property": "band gap", "method": {"name": "HSE06, without phonons or spin–orbit coupling", "program": "our DFT code", "known_error": "We have no test on such magnets, and in our tests on 44 magnetic insulators of 3d metals HSE06 missed the measured gap by 0.7 eV on average."}, "notes": ["Whether the gap is direct is judged in the zone of the magnetic cell, which is twice as large as the crystal's primitive cell and folds its bands.", "Spin–orbit coupling, which is left out, may narrow this gap.", "In our tests on 202 insulators with thallium, it took 0.15 eV off the gap in the median, and up to 1.0.", "Real 4f levels can lie within the gap, and absorb light below it.", "HSE06 with spin–orbit coupling isn't set up here for magnets.", "The remaining notes are on the crystal's structure and ground state.", "Nd is calculated as trivalent, with its 4f electrons held in the core, so their moment and levels are left out. Its PAW file is pslibrary's, regenerated with an added f projector that was set by agreement with VASP.", "r²SCAN leaves the 4f electron of trivalent Ce at the Fermi level, which can make an insulator a metal. A partly filled 4f shell has several states in r²SCAN, and a calculation can end in one that is up to 0.1 eV per atom above the lowest.", "r²SCAN+rVV10 can choose the wrong magnetic order, or give one to a crystal that really has none."], "caution": "The crystal's structure or ground state is in some doubt; see the notes after the results.", "values": {"band_gap_eV": 2.35, "gap_type": "indirect", "least_direct_gap_eV": 2.46, "band_gap_with_spin_orbit_eV": null}, "structure": {"cell": {"a": 7.224, "b": 4.17, "c": 7.785, "beta": 107.99}, "sites": [["Tl", "1a", 0, 0, 0], ["Tl", "1e", 0.5, 0.5, 0], ["Ce", "1f", 0, 0.5, 0.5], ["Nd", "1g", 0.5, 0, 0.5], ["S", "2m", 0.2368, 0, 0.7069], ["S", "2n", 0.2654, 0.5, 0.293]], "relaxed_in": "r²SCAN+rVV10", "starting_structure": "a calculated one from the Alexandria database"}, "ground_state": {"method": "r²SCAN+rVV10", "program": "our DFT code", "energy_above_hull_meV_per_atom": 0, "band_gap_eV": 0.87, "magnetic_order_without_the_4f_moments_of_Nd": "antiferromagnetic", "kind_of_order_is_decided_in_this_method": false}, "notes_on_the_results": {"notes": ["The remaining notes are on the crystal's structure and ground state.", "The magnetic order is undecided, since the states that were compared may fill their orbitals differently."]}, "run_times": {"this_property": ["Our DFT code, HSE06 single point with band energies (16 atoms, 16 k-points, bands at 7 k-points, spin-polarised): 15 min on 16 vCPUs (Intel Xeon)."]}}